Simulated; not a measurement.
{"formula": "Ba2LaVO6", "space_group": "Fm-3m", "property": "orbital make-up of the electronic states", "method": {"name": "r²SCAN, with Löwdin's projections of the states", "program": "our DFT code", "known_error": "In our tests on 61 crystals, our DFT code and VASP agreed within 0.05 eV on a centre and 1 point on a share nine times in ten, but another choice of orbitals often changes a share by 10 to 60% of itself, and typically moves a centre by 0.1 eV, or by 0.3 for an early metal's d and 0.7 for a metal's p."}, "notes": ["Our DFT code projects the states on free atoms' orbitals, made orthogonal by Löwdin's method, and our own script averages over energy, so counts and shares are approximate.", "A shell's centre is the mean energy of the middle 80% of its filled states, over all its element's atoms, and its marks are the means around their 10% and 90% points. Its count includes its share of the bonds, so a formally empty shell has one too.", "What a shell has below the lowest energy that is counted, as in the 2s bands of N, O and F, is left out, so its count can be short.", "Energies are from the valence-band top, and states are counted down to −12 eV, or −17 for Ba 5p. A shell may have gaps between its marks, so its centre is a mean and needn't be a level. Weight in a distant band can pull a mark far out, and the centre too.", "The shares of the highest filled and the lowest empty state are means over any states that are degenerate with them. Those within 0.3 eV can differ, since a flatter band nearby can outweigh that state.", "The rest of the states lies in shells that aren't named, such as most elements' outer s, or in no orbital, as between the atoms. Most metals' empty p shells aren't projected on, so their neighbours' counts and shares take in part of that weight.", "The empty d shell of Ba is projected on for the shares, and not for the counts.", "The d shells of Ba and La are wide enough to take in part of the neighbours' states, so their weight in the filled states can be too high.", "The f shell of La is empty in the free atom, so its count is mixed in from other states, and its weight in the filled states depends much on the projection.", "These states are calculated without spin–orbit coupling, which would split Ba 5p.", "The remaining notes are on the crystal's structure and ground state.", "The gap in r²SCAN is typically 20 to 30% too narrow, by our tests."], "structure": {"cell": {"a": 8.476}, "sites": [["Ba", "8c", 0.25, 0.25, 0.25], ["La", "4a", 0, 0, 0], ["V", "4b", 0.5, 0.5, 0.5], ["O", "24e", 0.2774, 0, 0]], "relaxed_in": "r²SCAN", "starting_structure": "a calculated one from the Materials Project"}, "values": {"filled_shells": {"Ba 5p": {"electrons_per_atom": 5.9, "centre_eV": -11.16, "lower_mark_eV": -11.4, "upper_mark_eV": -10.9}, "La 5d": {"electrons_per_atom": 1.4, "centre_eV": -2.43, "lower_mark_eV": -6.4, "upper_mark_eV": -0.9}, "La 4f": {"electrons_per_atom": 0.3, "centre_eV": -1.36, "lower_mark_eV": -3.1, "upper_mark_eV": -0.4}, "V 3d": {"electrons_per_atom": 2.8, "centre_eV": -3.32, "lower_mark_eV": -3.9, "upper_mark_eV": -2.7}, "O 2p": {"electrons_per_atom": 5.0, "centre_eV": -1.75, "lower_mark_eV": -3.5, "upper_mark_eV": -0.3}}, "shares_within_0.3_eV_of_the_valence_band_top_percent": {"O 2p": 94, "Ba 5d": 2, "the rest": 3}, "shares_within_0.3_eV_of_the_conduction_band_bottom_percent": {"V 3d": 73, "O 2p": 11, "La 5d": 9, "Ba 5d": 5, "the rest": 2}, "shares_of_the_highest_filled_state_percent": {"O 2p": 99, "the rest": 1}, "shares_of_the_lowest_empty_state_percent": {"V 3d": 76, "La 5d": 11, "Ba 5d": 6, "O 2p": 5, "the rest": 2}}, "ground_state": {"method": "r²SCAN", "program": "our DFT code", "energy_above_hull_meV_per_atom": 157, "magnetic_order": "none"}, "notes_on_the_results": {"notes": ["The highest energy at which Ba 5p holds most of the states is −10.98 eV, and the next band begins 6.90 eV above that."]}, "run_times": {"this_property": ["Our DFT code, r²SCAN single point with density of states, 2 runs (10 atoms, 5×5×5 k-mesh, 12×12×12 k-mesh for the density of states): 6 to 7 s each on 16 vCPUs.", "Of these, the runs added for the analysis of the shells (methods run: r²SCAN) used 96 vCPU-seconds.", "Of these, the runs added for the analysis of the band edges (methods run: r²SCAN) used 1.9 vCPU-minutes.", "A calculation may also rest on runs that weren't added for it."]}}